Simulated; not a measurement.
{"formula": "NaTl2InBr6", "space_group": "R-3", "property": "electric field gradients and quadrupole couplings", "method": {"name": "r²SCAN+rVV10", "program": "dft", "known_error": "In our tests on 74 crystals, 83 quadrupole couplings of various elements lay typically 10% from the measured ones, and within 25% four times in five, though small ones can be far off."}, "notes": ["The gradients are for atoms at rest. Vzz is the tensor's principal value of largest size. A coupling is the size of eQVzz/h, for the isotope's tabulated quadrupole moment Q (Stone, IAEA, INDC(NDS)-0833, 2021).", "Spin–orbit coupling is left out, which can move the gradients at and beside Tl and In. In our tests it moved some heavy elements' by next to nothing, and Bi's in Bi₂Se₃ by over half.", "We haven't compared a gradient at Tl with measurement, so the known error doesn't cover it.", "The remaining notes are on the crystal's structure and ground state.", "Without spin–orbit coupling, the gap in r²SCAN+rVV10 of a halide of Tl or Pb is typically about 10% too narrow."], "structure": {"cell": {"a": 7.831, "c": 17.81}, "sites": [["Na", "3a", 0, 0, 0], ["Tl", "6c", 0, 0, 0.2585], ["In", "3b", 0, 0, 0.5], ["Br", "18f", 0.0229, 0.4322, 0.2524]], "relaxed_in": "r²SCAN+rVV10", "starting_structure": "a calculated one from the Alexandria database"}, "values": {"sites": {"Na": {"Vzz_1e21_V_per_m2": 0.25, "asymmetry": 0.0, "isotope": "23Na", "quadrupole_coupling_size_MHz": 0.638, "highest_NQR_line_MHz": 0.319}, "Tl": {"Vzz_1e21_V_per_m2": 6.47, "asymmetry": 0.0}, "In": {"Vzz_1e21_V_per_m2": 0.56, "asymmetry": 0.0, "isotope": "115In", "quadrupole_coupling_size_MHz": 10.4, "highest_NQR_line_MHz": 1.73}, "Br": {"Vzz_1e21_V_per_m2": 22.8, "asymmetry": 0.0, "Vzz_axis": "towards a neighbouring In", "isotope": "79Br", "quadrupole_coupling_size_MHz": 170, "highest_NQR_line_MHz": 85.1}}}, "ground_state": {"method": "r²SCAN+rVV10", "program": "dft", "energy_above_hull_meV_per_atom": 23, "magnetic_order": "none"}, "notes_on_the_results": {"notes": ["Among the atoms of Br, Vzz lies along 3 different directions.", "By Löwdin's projections, Br's p orbital along the axis of Vzz holds 1.68 electrons, and the two across it 1.87 each on average. These counts move charge from anions to cations, so they compare only between sites with like neighbours, and to about 0.03 electron. In our tests an imbalance of under 0.2 electron followed the gradient poorly.", "The remaining notes are on the crystal's structure and ground state.", "The crystal's relaxation began in space group R3 with 10 atoms in the primitive cell, and ended within 0.03 Å of the higher symmetry of space group R-3."]}, "run_times": {"this_property": ["r²SCAN+rVV10 single point with electric field gradients (10 atoms, 5×5×5 k-mesh): 30 s on 4 vCPUs (Intel Xeon).", "r²SCAN+rVV10 single point (10 atoms, 5×5×5 k-mesh): 41 s on 4 vCPUs (Intel Xeon).", "Together these used 4.7 vCPU-minutes."]}}